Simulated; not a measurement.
{"formula": "Y5Zn2Sn", "space_group": "I4/mcm", "property": "orbital make-up of the electronic states", "method": {"name": "r²SCAN, with Löwdin's projections of the states", "program": "our DFT code", "known_error": "In our tests on 61 crystals, our DFT code and VASP agreed within 0.05 eV on a centre and 1 point on a share nine times in ten, but another choice of orbitals often changes a share by 10 to 60% of itself, and typically moves a centre by 0.1 eV, or by 0.3 for an early metal's d and 0.7 for a metal's p."}, "notes": ["Our DFT code projects the states on free atoms' orbitals, made orthogonal by Löwdin's method, and our own script averages over energy, so counts and shares are approximate.", "A shell's centre is the mean energy of the middle 80% of its filled states, over all its element's atoms, and its marks are the means around their 10% and 90% points. Its count includes its share of the bonds, so a formally empty shell has one too.", "In our tests against measurement (in arXiv:1505.05245 and arXiv:2007.11150), r²SCAN put the d states of Zn and Cd 1.6 to 3.2 eV too high.", "Energies are from the Fermi level, and states are counted down to −17 eV. A shell may have gaps between its marks, so its centre is a mean and needn't be a level. Weight in a distant band can pull a mark far out, and the centre too.", "Densities of states are of both spins, and are converged to about 5%, except beside narrow peaks and in dips. Those at the Fermi level are averaged over about 0.1 eV, so beside a steep edge they take in its tail.", "The rest of the states lies in shells that aren't named, such as most elements' outer s, or in no orbital, as between the atoms. Most metals' empty p shells aren't projected on, so their neighbours' counts and shares take in part of that weight.", "The d shell of Y is wide enough to take in part of the neighbours' states, so its weight in the filled states and at the Fermi level can be too high.", "These states are calculated without spin–orbit coupling, which would split Sn 5p."], "structure": {"cell": {"a": 8.06, "c": 13.029}, "sites": [["Y", "4c", 0, 0, 0], ["Y", "16l", 0.1576, 0.6576, 0.1445], ["Zn", "8h", 0.3676, 0.8676, 0], ["Sn", "4a", 0, 0, 0.25]], "relaxed_in": "r²SCAN", "starting_structure": "a calculated one from the Alexandria database"}, "values": {"filled_shells": {"Y 4d": {"electrons_per_atom": 2.2, "centre_eV": -1.3, "lower_mark_eV": -4.4, "upper_mark_eV": -0.2}, "Zn 3d": {"electrons_per_atom": 9.9, "centre_eV": -7.04, "lower_mark_eV": -7.2, "upper_mark_eV": -6.9}, "Sn 5s": {"electrons_per_atom": 1.4, "centre_eV": -7.39, "lower_mark_eV": -7.7, "upper_mark_eV": -5.4}, "Sn 5p": {"electrons_per_atom": 3.3, "centre_eV": -2.01, "lower_mark_eV": -3.2, "upper_mark_eV": -0.6}}, "states_at_the_fermi_level_per_eV_per_atom": 0.55, "mean_states_per_eV_per_atom_in_ranges_from_the_fermi_level": {"−1.5 to 0 eV": 0.84, "−0.3 to 0 eV": 0.93, "0 to 0.3 eV": 0.44, "0 to 1.5 eV": 0.94}, "shares_at_the_fermi_level_percent": {"Y 4d": 75, "Sn 5p": 4, "the rest": 21}, "states_at_the_fermi_level_per_eV_per_atom_of_its_element": {"Y 4d": 0.66, "Zn 3d": 0.008, "Sn 5s": 0.004, "Sn 5p": 0.18}}, "ground_state": {"method": "r²SCAN", "program": "our DFT code", "energy_above_hull_meV_per_atom": 4, "magnetic_order": "none"}, "notes_on_the_results": {"notes": ["Within 1.5 eV of the Fermi level the density of states, per eV and atom and averaged over about 0.1 eV, is highest (1.44) at −0.50 eV. It stays above half of that from −0.72 to −0.08 eV. Within 1.5 eV of the Fermi level it is lowest (0.35) at the lower end of that range."]}, "run_times": {"this_property": ["Our DFT code, r²SCAN single point with density of states (16 atoms, 6×6×6 k-mesh, 10×10×10 k-mesh for the density of states): 43 s on 16 vCPUs (AMD EPYC)."]}}